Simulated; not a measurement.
{"formula": "MnCoP2", "space_group": "Pmc2_1", "property": "magnetic moments under pressure", "method": {"name": "r²SCAN, from cells of slightly less and more volume with the shape and atoms relaxed, at 0 K", "program": "dft", "known_error": "In our tests of r²SCAN on three strongly magnetic metals, the net moment's fall with pressure was within 12% of the measured one in two of them, but three times too small in YFe₂, and in 29 crystals whose d ln m/d ln V was 1 or more, another meta-GGA found no magnetic order in half, and typically differed by a factor of two in the rest."}, "notes": ["The remaining notes are on the crystal's structure and ground state.", "r²SCAN puts the magnetic metals Cr, Fe and Co too low in energy beside many of their compounds, so one that has been made can seem unstable, most of all where that element is among its competing phases.", "r²SCAN can give a metal moments that are too large, or that the real one lacks, and can choose the wrong order."], "values": {"log_moment_slope_with_log_volume": 3.06, "hydrostatic_bulk_modulus_GPa": 159}, "structure": {"cell": {"a": 3.254, "b": 5.669, "c": 5.066}, "sites": [["Mn", "2a", 0, 0.0454, 0], ["Co", "2b", 0.5, 0.4482, 0.0018], ["P", "2a", 0, 0.3335, 0.3098], ["P", "2b", 0.5, 0.1804, 0.6899]], "relaxed_in": "r²SCAN", "starting_structure": "a calculated one from the Materials Project"}, "ground_state": {"method": "r²SCAN", "program": "dft", "energy_above_hull_meV_per_atom": 55, "magnetic_order": "antiferromagnetic"}, "notes_on_the_results": {"notes": ["With 2% less and more volume (steps of 0.02 in ln V), and the shape and atoms relaxed, in the same magnetic order, the pressure changes by +3.42 and −2.95 GPa, which is a bulk modulus of 159 GPa. Each 1% of volume changes a by 0.43%, b by 0.29% and c by 0.27%.", "The integral of the spin density's size, which is 0.63 μB per atom, changes by −5.83% when squeezed and by +6.41% when stretched, so d ln m/d ln V is 3.06."]}, "run_times": {"this_property": ["r²SCAN relaxation in a fixed cell, 6 runs (16 atoms, 462 k-points, spin-polarised): from 33 s (2 steps) to 60 s (5 steps) on 16 vCPUs (AMD EPYC), summing to 4.6 min."]}}